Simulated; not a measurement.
{"formula": "Hf3Ni8Cu", "space_group": "R3m", "property": "optical response and colour of a metal", "method": {"name": "r²SCAN", "program": "dft", "known_error": "In our tests on 21 metals, its reflectance near 633 nm missed the measured one by 4 percentage points in the median, but by 19 to 28 in copper, TiN and AuAl₂, and in an earlier test by 38 in VN."}, "notes": ["The spectrum is that of independent particles, without local fields or spin–orbit coupling. The free electrons' damping isn't calculated, but taken as 0.1 eV. The transitions between bands are smeared by 0.1 eV, and their lifetimes, which would smooth peaks and dips, are left out.", "A reflectance is a flat surface's at normal incidence, and the colour is that of its mirror reflection in daylight. They and ε are means over polarisations. The film is free-standing and has that mean ε, and the sunlight is AM1.5G. The sphere is far smaller than the wavelength, and a value for a range is a mean over photon energy.", "The lowest plasmon is taken as the first energy at which ε₁ rises through zero with an ε₂ under 2, or under 5 if that zero is sharp. The strongest peak of energy loss can lie far higher. Over 8 eV ε₁ often grazes zero, so the plasmon can be many eV wide, and another zero could have counted. Its energy hasn't been tested against measurement."], "structure": {"cell": {"a": 4.769, "c": 23.49}, "sites": [["Hf", "3a", 0, 0, 0], ["Hf", "3a", 0, 0, 0.1283], ["Hf", "3a", 0, 0, 0.5179], ["Ni", "3a", 0, 0, 0.3191], ["Ni", "3a", 0, 0, 0.8194], ["Ni", "9b", 0.1664, 0.8336, 0.4031], ["Ni", "9b", 0.1685, 0.8315, 0.9027], ["Cu", "3a", 0, 0, 0.6372]], "relaxed_in": "r²SCAN", "starting_structure": "a guess, made by putting other elements into a known structure and scaling its cell"}, "values": {"unscreened_plasma_energy_of_free_electrons_eV": 2.47, "least_unscreened_plasma_energy_over_polarisations_eV": 2.15, "polarisation_of_plasmon_and_onset": "across c", "lowest_plasmon_eV": 16.03, "interband_onset_eV": null, "reflectance_percent": {"450 nm": 56, "550 nm": 61, "633 nm": 65, "650 nm": 66}, "permittivity_at_633_nm": {"ε1": -9.0, "ε2": 25}, "interband_ε2": {"0.5 eV": 103, "0.75 eV": 50, "1 eV": 44, "1.25 eV": 49, "1.5 eV": 43, "2 eV": 24, "3 eV": 14, "5 eV": 8.2}, "plasmonic_quality_−ε1/ε2_at_633_nm": 0.36, "colour_CIELAB": {"L*": 83, "a*": 1, "b*": 5, "C*": 5}, "sunlight_absorbed_by_an_opaque_piece_percent": 36, "daylight_through_a_10_nm_film_percent": 20, "width_of_hyperbolic_range_eV": 0.0, "absorption_of_a_small_sphere_in_water_um2_per_um3": {"400 to 700 nm": 14, "700 to 1350 nm": 3.2}, "mean_interband_ε2_from_800_to_2500_nm": 52}, "ground_state": {"method": "r²SCAN", "program": "dft", "energy_above_hull_meV_per_atom": 48, "magnetic_order": "none"}, "notes_on_the_results": {"notes": ["The free electrons' plasma energy is 2.47 eV (2.6 across c and 2.2 along c). The plasmon is given for light polarised across c, where the crystal conducts best. That polarisation's ε₁ first rises through zero at 0.14 eV, but with an ε₂ of 369 that is too damped to count as a plasmon. The lowest zero that is sharp, or has little loss, is the plasmon at 16.03 eV.", "For light polarised across c, the ε₂ of the transitions between bands is already over 1 at 0.3 eV, the lowest energy that is looked at, so no onset is given. A clear window, in which it stays under 1 just above the plasmon, is looked for only where the plasmon lies under 5 eV.", "The absorption of a small sphere of it in water has no strong, clear peak between 0.5 and 5 eV, but rises to 63 μm² per μm³ by 5 eV. The sphere's plasmon needs ε₁ near −3.5 and a small ε₂.", "From 1.30 eV to 1.41 eV, ε₁ is negative for one polarisation and positive for another, and that is the widest of several such stretches. But to count as hyperbolic it has to be larger in size than ε₂ in both, and no such range is 0.05 eV wide. Within that stretch it comes nearest at 1.35 eV, where ε is 4.0 + 49i across c and −4.4 + 51i along c."]}, "run_times": {"this_property": ["r²SCAN single point with independent-particle optics (12 atoms, 500 k-points, 225 bands, k·p interpolation between the k-points): 6.7 min on 4 vCPUs (Intel Xeon)."]}}